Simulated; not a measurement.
{"formula": "C6H6N2O", "space_group": "P2_1/c", "property": "band gap", "method": {"name": "HSE06, without phonons or spin–orbit coupling, but for the values that name the coupling", "program": "dft", "known_error": "In our tests on crystals of molecules or rare-gas atoms, HSE06's gap was 2 to 4.6 eV narrower than our G₀W₀'s and 3.8 narrower than one measured band gap, though 0.3 above one edge of absorption."}, "notes": ["Coordinates of k are in the reciprocal axes of the conventional cell."], "values": {"band_gap_eV": 4.62, "gap_type": "direct", "valence_top_at": "zone-boundary point k = (0.5, 0, 0)", "conduction_bottom_at": "zone-boundary point k = (0.5, 0, 0)", "least_direct_gap_eV": 4.62, "band_gap_with_spin_orbit_eV": 4.62}, "structure": {"cell": {"a": 9.992, "b": 5.662, "c": 9.882, "beta": 100.2}, "sites": [["C", "4e", 0.0877, 0.0691, 0.1735], ["C", "4e", 0.1567, 0.1872, 0.5147], ["C", "4e", 0.1866, 0.5974, 0.66], ["C", "4e", 0.2556, 0.1543, 0.9903], ["C", "4e", 0.2728, 0.5539, 0.5663], ["C", "4e", 0.3776, 0.7279, 0.5411], ["H", "4e", 0.0176, 0.0356, 0.2437], ["H", "4e", 0.1414, 0.0205, 0.46], ["H", "4e", 0.1932, 0.7592, 0.7194], ["H", "4e", 0.3197, 0.1929, 0.9154], ["H", "4e", 0.4082, 0.6517, 0.2408], ["H", "4e", 0.494, 0.4992, 0.1261], ["O", "4e", 0.4094, 0.7569, 0.9251], ["N", "4e", 0.0733, 0.2276, 0.6041], ["N", "4e", 0.433, 0.6354, 0.1458]], "relaxed_in": "r²SCAN+rVV10", "starting_structure": "a measured one from the Crystallography Open Database"}, "ground_state": {"method": "r²SCAN+rVV10", "program": "dft", "energy_above_hull_meV_per_atom": 181, "band_gap_eV": 3.42, "magnetic_order": "none"}, "notes_on_the_results": {"notes": ["Spin–orbit coupling doesn't change the gap in r²SCAN on this structure, and so is taken not to change HSE06's.", "The remaining notes are on the crystal's structure and ground state.", "Its volume ends 5% smaller than in the measured structure from which it began. The calculation leaves out thermal and zero-point expansion."]}, "run_times": {"this_property": ["HSE06 single point with band energies (60 atoms, 12 k-points, bands at 7 k-points): 18 s on 16 vCPUs (AMD EPYC).", "r²SCAN single point, 2 runs (60 atoms): 6 s (16 k-points) and 11 s (72 k-points) on 16 vCPUs (AMD EPYC).", "r²SCAN single point with band energies, 2 runs (60 atoms, 16 k-points): 12 s (bands at 14 k-points) and 23 s (bands at 74 k-points) on 16 vCPUs.", "r²SCAN+SOC single point with band energies (60 atoms, 16 k-points, with a search for the band edges over many further k-points): 23 s on 16 vCPUs (AMD EPYC).", "Together these used 25 vCPU-minutes.", "Of these, the runs added for a study of the band edges with spin–orbit coupling (methods run: r²SCAN, r²SCAN+SOC) used 20 vCPU-minutes.", "A calculation may also rest on runs that weren't added for it."]}}